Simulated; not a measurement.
{"material": "amorphous Zr₀.₇Y₀.₃O₁.₈₅ on Si", "family": "amorphous insulators on silicon, germanium and other cubic channels", "design": {"channel": "Si", "host": "Zr", "guest": "Y", "share": 0.3, "nitrogen": 0}, "what": "one periodic stack of amorphous Zr₀.₇Y₀.₃O₁.₈₅ and Si(001), with two interfaces", "formula": "Y12Zr28O90Si88", "method": "A stack is periodic, with two abrupt interfaces on Si(001), and has no native oxide, interlayer, hydrogen or fixed charge. The insulator has just enough extra anions to take the electrons of the faces' cut bonds. The insulator was melted and quenched between the faces by the learned potential PET-MAD, with every mass set to 25 u, under restraints that keep the channel whole, its back bonds free of anions, the anions apart and the film unpolarised. Then r²SCAN relaxed it for up to about eight steps at one k-point, with the channel's inner planes held, and lined up the two sides by the potentials at their atoms. The insulator's edges are medians over 6 cells of the glass alone, which PET-MAD quenched and r²SCAN relaxed. They are from PBE0 with 1/ε∞ of exact exchange, in one snapshot of PET-MAD's zero-point and 300 K vibrations. The channel's edges are HSE06's at r²SCAN's lattice, with the valence edge raised as spin–orbit coupling raises r²SCAN's. The code is our DFT code, but for the channel's lattice and spin–orbit shift and the glass's ε∞, which are VASP's.", "check_against_measurements": {"summary": "This method failed its check, against internal photoemission from one group on 12 channels and photoemission from seven groups on silicon. Between channels, a change in the insulator's conduction edge over the channel's valence edge was 0.68 eV off (root mean square), where 0.5 was allowed and predicting no change gives 0.70. A change of insulator was 0.69 eV off for electrons, against 0.64, and 0.87 for holes, against 0.92. Without silica, both were about twice as far off as predicting no change. Against internal photoemission, the conduction edges of insulators other than silica lay 0.5 eV too low on silicon, on average, and 0.5 eV too high on germanium. Barriers for holes were 0.7 eV too high on average, and Al₂O₃'s and HfO₂'s on silicon 0.9 to 2.3 eV too high. Nine of the alloy channels weren't compared, SiGe among them. The channel's gap, which the barrier for electrons subtracts, is unchecked, as are the density, the permittivity and the bonds.", "properties": {}}, "caveats": ["The potential feels no long-range field, and it sets where the ions near the interface end up, and so the interface's dipole. Melting eight pairs again in r²SCAN moved their mean barriers by up to 0.7 eV, and the standard errors leave that out.", "A stack has a gap if r²SCAN gives it over 0.3 eV at its one k-point. The others are averaged in, and the mean is unsound if they are the majority.", "By our own rule, a cell is partly crystallised if its cations' strongest Bragg peak is over half a perfect crystal's. Glassy ones have 0.15 to 0.4 of it, and some lie between.", "The hybrid's gaps of these glasses can miss those of real films by about 2 eV either way. Silica's is 9.9 eV against a measured 8.9 (Afanas'ev and Stesmans, 2000)."], "why_null": "On silicon, melts by this potential put the conduction edges of Al₂O₃, AlN and ZrO₂ 0.9 to 1.7 eV below those from internal photoemission, so such melts' barriers are left null where the cations are mostly Al or mostly Zr.", "against_photoemission": "This very pair wasn't compared. In the check's ZrO₂ on Si, the insulator's conduction edge over the channel's valence edge is 0.57 eV below the median of 3 series of measurements (whose values span 1.0 eV), and the barrier for holes is 0.30 eV above the median of 3 series of measurements (whose values span 0.6 eV). This design may miss by another amount.", "this_stack": {"electron_barrier_ev": null, "hole_barrier_ev": null, "r2scan_gap_at_one_k_point_ev": 1.274}, "mean_of_all_stacks": {"electron_barrier_ev": null, "hole_barrier_ev": null, "percent_with_a_gap": 90.0}, "partly_crystallised": false, "strongest_bragg_peak_of_the_cations": 0.38, "mean_atom_of_the_channel_faces": {"bonds_to_insulator_anions": 2.0, "bonds_to_insulator_cations": 0.0, "bonds_along_the_face": 0.0, "share_with_under_four_bonds": 0.0}, "largest_force_left_ev_angstrom": 0.073, "quench_ps": 13.8, "structure_from_learned_potential": {"lattice_angstrom": [[10.88, 0.0, 0.0], [0.0, 10.88, 0.0], [0.0, 0.0, 31.585]], "sites_fractional": [["Si", 0.0031, 0.0255, 0.4221], ["Si", 0.2272, 0.2183, 0.4287], ["Si", 0.0257, 0.5165, 0.4421], ["Si", 0.2188, 0.7422, 0.4335], ["Si", 0.5362, 0.0079, 0.4338], ["Si", 0.7211, 0.2383, 0.4321], ["Si", 0.5033, 0.5339, 0.4333], ["Si", 0.7316, 0.7243, 0.4276], ["Si", 0.1254, 0.377, 0.3919], ["Si", 0.3767, 0.1088, 0.3906], ["Si", 0.1161, 0.8745, 0.3862], ["Si", 0.3667, 0.6382, 0.3891], ["Si", 0.6108, 0.3809, 0.391], ["Si", 0.8629, 0.1403, 0.3845], ["Si", 0.6329, 0.874, 0.3853], ["Si", 0.8792, 0.6098, 0.392], ["Si", 0.0015, 0.2577, 0.3449], ["Si", 0.2497, 0.9949, 0.3446], ["Si", 0.9929, 0.7437, 0.3455], ["Si", 0.2499, 0.5014, 0.3466], ["Si", 0.4942, 0.2476, 0.3468], ["Si", 0.7523, 0.002, 0.3429], ["Si", 0.4982, 0.7528, 0.3446], ["Si", 0.7475, 0.4947, 0.3467], ["Si", 0.125, 0.125, 0.3014], ["Si", 0.375, 0.375, 0.3014], ["Si", 0.125, 0.625, 0.3014], ["Si", 0.375, 0.875, 0.3014], ["Si", 0.625, 0.125, 0.3014], ["Si", 0.875, 0.375, 0.3014], ["Si", 0.625, 0.625, 0.3014], ["Si", 0.875, 0.875, 0.3014], ["Si", 0.0, 0.0, 0.2583], ["Si", 0.25, 0.25, 0.2583], ["Si", 0.0, 0.5, 0.2583], ["Si", 0.25, 0.75, 0.2583], ["Si", 0.5, 0.0, 0.2583], ["Si", 0.75, 0.25, 0.2583], ["Si", 0.5, 0.5, 0.2583], ["Si", 0.75, 0.75, 0.2583], ["Si", 0.125, 0.375, 0.2153], ["Si", 0.375, 0.125, 0.2153], ["Si", 0.125, 0.875, 0.2153], ["Si", 0.375, 0.625, 0.2153], ["Si", 0.625, 0.375, 0.2153], ["Si", 0.875, 0.125, 0.2153], ["Si", 0.625, 0.875, 0.2153], ["Si", 0.875, 0.625, 0.2153], ["Si", 0.0, 0.25, 0.1722], ["Si", 0.25, 0.0, 0.1722], ["Si", 0.0, 0.75, 0.1722], ["Si", 0.25, 0.5, 0.1722], ["Si", 0.5, 0.25, 0.1722], ["Si", 0.75, 0.0, 0.1722], ["Si", 0.5, 0.75, 0.1722], ["Si", 0.75, 0.5, 0.1722], ["Si", 0.125, 0.125, 0.1292], ["Si", 0.375, 0.375, 0.1292], ["Si", 0.125, 0.625, 0.1292], ["Si", 0.375, 0.875, 0.1292], ["Si", 0.625, 0.125, 0.1292], ["Si", 0.875, 0.375, 0.1292], ["Si", 0.625, 0.625, 0.1292], ["Si", 0.875, 0.875, 0.1292], ["Si", 0.9973, 0.003, 0.0858], ["Si", 0.2539, 0.2496, 0.0847], ["Si", 0.9991, 0.4997, 0.0854], ["Si", 0.2486, 0.7567, 0.086], ["Si", 0.4989, 0.998, 0.0826], ["Si", 0.7536, 0.2516, 0.086], ["Si", 0.5017, 0.4972, 0.0863], ["Si", 0.7483, 0.7519, 0.0845], ["Si", 0.1293, 0.3779, 0.0422], ["Si", 0.3782, 0.1304, 0.0379], ["Si", 0.1213, 0.882, 0.0422], ["Si", 0.382, 0.6324, 0.0461], ["Si", 0.6318, 0.3768, 0.0428], ["Si", 0.8792, 0.1323, 0.0411], ["Si", 0.6228, 0.8691, 0.0373], ["Si", 0.8776, 0.6281, 0.0423], ["Si", 0.0213, 0.2446, 0.9958], ["Si", 0.2225, 0.0265, 0.9987], ["Si", 0.0242, 0.73, 0.9996], ["Si", 0.2407, 0.5313, 0.0049], ["Si", 0.5408, 0.2309, 0.9978], ["Si", 0.7418, 0.0154, 1.0], ["Si", 0.5132, 0.7157, 0.9932], ["Si", 0.734, 0.5231, 0.0001], ["O", 0.7505, 0.7186, 0.6513], ["O", 0.4011, 0.0571, 0.657], ["O", 0.7356, 0.0984, 0.7703], ["O", 0.5114, 0.676, 0.537], ["O", 0.1982, 0.0583, 0.5247], ["O", 0.8714, 0.9177, 0.6218], ["Y", 0.6257, 0.8625, 0.6262], ["O", 0.7192, 0.2739, 0.577], ["O", 0.8629, 0.9496, 0.706], ["O", 0.6275, 0.6204, 0.9867], ["Zr", 0.0218, 0.8795, 0.67], ["O", 0.6367, 0.66, 0.7424], ["O", 0.5226, 0.9282, 0.4776], ["O", 0.6102, 0.6409, 0.4449], ["O", 0.3839, 0.0952, 0.7404], ["O", 0.6502, 0.6677, 0.8358], ["O", 0.2518, 0.8141, 0.4771], ["O", 0.1736, 0.5051, 0.8879], ["O", 0.0182, 0.1959, 0.7536], ["Y", 0.8574, 0.1154, 0.6048], ["O", 0.7797, 0.2994, 0.4737], ["O", 0.6187, 0.9022, 0.6968], ["O", 0.2889, 0.2542, 0.4728], ["O", 0.9494, 0.2211, 0.5477], ["Zr", 0.8202, 0.6887, 0.8316], ["O", 0.2251, 0.3635, 0.8106], ["O", 0.6671, 0.1145, 0.873], ["Y", 0.225, 0.3274, 0.9272], ["O", 0.1389, 0.1962, 0.8826], ["Zr", 0.9006, 0.7852, 0.5769], ["O", 0.4415, 0.7875, 0.6422], ["Y", 0.4004, 0.8956, 0.7074], ["O", 0.2208, 0.5881, 0.6707], ["O", 0.1282, 0.1416, 0.9821], ["Zr", 0.0885, 0.5259, 0.8317], ["O", 0.3966, 0.3541, 0.8855], ["O", 0.4142, 0.1131, 0.5682], ["O", 0.2216, 0.0733, 0.8154], ["O", 0.8696, 0.193, 0.6678], ["O", 0.3905, 0.5869, 0.8477], ["Zr", 0.7553, 0.7673, 0.712], ["O", 0.9543, 0.7084, 0.7032], ["O", 0.0574, 0.9638, 0.8913], ["O", 0.5867, 0.2586, 0.7053], ["O", 0.995, 0.951, 0.5513], ["O", 0.9442, 0.9853, 0.4671], ["Zr", 0.615, 0.7948, 0.5087], ["O", 0.4551, 0.8957, 0.7844], ["Y", 0.4977, 0.6973, 0.7941], ["Zr", 0.2555, 0.0761, 0.6186], ["Y", 0.7083, 0.0942, 0.6995], ["O", 0.2318, 0.4365, 0.5329], ["O", 0.9173, 0.5781, 0.7888], ["Y", 0.6293, 0.4511, 0.7291], ["O", 0.7717, 0.3376, 0.8722], ["O", 0.7146, 0.8327, 0.5605], ["Zr", 0.045, 0.21, 0.6899], ["O", 0.9315, 0.5809, 0.8763], ["Zr", 0.4021, 0.0569, 0.8034], ["O", 0.8073, 0.9852, 0.956], ["Zr", 0.5496, 0.2139, 0.5946], ["Zr", 0.7266, 0.2181, 0.821], ["Zr", 0.396, 0.5288, 0.5408], ["Y", 0.8485, 0.0192, 0.8925], ["Zr", 0.0866, 0.5546, 0.5492], ["O", 0.8073, 0.4874, 0.7017], ["O", 0.1003, 0.4778, 0.6076], ["Y", 0.9148, 0.0038, 0.7718], ["O", 0.5054, 0.2342, 0.8216], ["Zr", 0.0926, 0.2112, 0.8226], ["O", 0.4444, 0.7163, 0.9473], ["Zr", 0.1764, 0.8536, 0.5343], ["Zr", 0.2908, 0.5531, 0.729], ["Zr", 0.3094, 0.2454, 0.5355], ["Zr", 0.4092, 0.2204, 0.694], ["Zr", 0.396, 0.4038, 0.8249], ["O", 0.8549, 0.8056, 0.778], ["O", 0.4501, 0.4933, 0.7702], ["O", 0.4115, 0.0316, 0.869], ["O", 0.4625, 0.348, 0.5491], ["O", 0.0339, 0.7403, 0.6228], ["O", 0.105, 0.1298, 0.4427], ["O", 0.9909, 0.3713, 0.8274], ["O", 0.2157, 0.2447, 0.5911], ["O", 0.2286, 0.7706, 0.8954], ["O", 0.6284, 0.1108, 0.9913], ["O", 0.2136, 0.8534, 0.6716], ["Y", 0.9192, 0.4105, 0.7525], ["O", 0.9817, 0.7637, 0.9521], ["O", 0.7363, 0.3611, 0.7785], ["O", 0.6264, 0.1253, 0.4442], ["O", 0.1286, 0.6262, 0.4467], ["O", 0.4386, 0.5011, 0.4772], ["O", 0.2539, 0.9516, 0.9559], ["O", 0.5381, 0.2812, 0.9497], ["O", 0.0006, 0.3148, 0.9489], ["O", 0.4382, 0.2997, 0.6332], ["O", 0.0308, 0.7329, 0.532], ["O", 0.7912, 0.4742, 0.9557], ["Zr", 0.8857, 0.4211, 0.9074], ["O", 0.3358, 0.1617, 0.929], ["Zr", 0.4968, 0.1934, 0.8955], ["O", 0.9108, 0.1278, 0.8315], ["Zr", 0.0249, 0.0912, 0.512], ["O", 0.3042, 0.4938, 0.9594], ["O", 0.2504, 0.8995, 0.5905], ["O", 0.3521, 0.4024, 0.6986], ["O", 0.2427, 0.6763, 0.5578], ["O", 0.3643, 0.7125, 0.7362], ["Zr", 0.279, 0.7262, 0.626], ["Y", 0.8308, 0.3768, 0.5328], ["Y", 0.9462, 0.5552, 0.6519], ["O", 0.0709, 0.0565, 0.6451], ["O", 0.1409, 0.5662, 0.7661], ["O", 0.9904, 0.4794, 0.4914], ["O", 0.8971, 0.5692, 0.5742], ["O", 0.0389, 0.3912, 0.6904], ["O", 0.074, 0.8964, 0.7424], ["O", 0.2241, 0.2211, 0.6705], ["Zr", 0.2402, 0.0279, 0.8983], ["O", 0.7695, 0.776, 0.4741], ["O", 0.3652, 0.5362, 0.607], ["Zr", 0.0317, 0.7305, 0.7629], ["O", 0.1343, 0.6289, 0.9903], ["Zr", 0.041, 0.7829, 0.8928], ["Zr", 0.2608, 0.4109, 0.6361], ["Zr", 0.3278, 0.6261, 0.9074], ["O", 0.0685, 0.7227, 0.8284], ["O", 0.6567, 0.0747, 0.6248], ["O", 0.8623, 0.8345, 0.8688]]}, "structure_after_r2scan": {"lattice_angstrom": [[10.88, 0.0, 0.0], [0.0, 10.88, 0.0], [0.0, 0.0, 31.585]], "sites_fractional": [["Si", 0.0025, 0.0243, 0.4219], ["Si", 0.2273, 0.2158, 0.4281], ["Si", 0.0281, 0.516, 0.4411], ["Si", 0.2189, 0.7419, 0.4333], ["Si", 0.5382, 0.0079, 0.4338], ["Si", 0.7222, 0.237, 0.4316], ["Si", 0.505, 0.5356, 0.4332], ["Si", 0.7339, 0.7244, 0.4279], ["Si", 0.1268, 0.376, 0.3919], ["Si", 0.3777, 0.1074, 0.3909], ["Si", 0.1163, 0.8741, 0.3864], ["Si", 0.3676, 0.6387, 0.3895], ["Si", 0.6117, 0.3811, 0.3916], ["Si", 0.8636, 0.1393, 0.3844], ["Si", 0.6342, 0.8737, 0.3858], ["Si", 0.8799, 0.609, 0.3923], ["Si", 0.0018, 0.2573, 0.3447], ["Si", 0.25, 0.9947, 0.3445], ["Si", 0.9932, 0.7435, 0.3454], ["Si", 0.2504, 0.5019, 0.3464], ["Si", 0.4948, 0.2475, 0.3469], ["Si", 0.7522, 0.0016, 0.3427], ["Si", 0.4989, 0.7529, 0.3446], ["Si", 0.7475, 0.4944, 0.3465], ["Si", 0.125, 0.125, 0.3014], ["Si", 0.375, 0.375, 0.3014], ["Si", 0.125, 0.625, 0.3014], ["Si", 0.375, 0.875, 0.3014], ["Si", 0.625, 0.125, 0.3014], ["Si", 0.875, 0.375, 0.3014], ["Si", 0.625, 0.625, 0.3014], ["Si", 0.875, 0.875, 0.3014], ["Si", 0.0, 0.0, 0.2583], ["Si", 0.25, 0.25, 0.2583], ["Si", 0.0, 0.5, 0.2583], ["Si", 0.25, 0.75, 0.2583], ["Si", 0.5, 0.0, 0.2583], ["Si", 0.75, 0.25, 0.2583], ["Si", 0.5, 0.5, 0.2583], ["Si", 0.75, 0.75, 0.2583], ["Si", 0.125, 0.375, 0.2153], ["Si", 0.375, 0.125, 0.2153], ["Si", 0.125, 0.875, 0.2153], ["Si", 0.375, 0.625, 0.2153], ["Si", 0.625, 0.375, 0.2153], ["Si", 0.875, 0.125, 0.2153], ["Si", 0.625, 0.875, 0.2153], ["Si", 0.875, 0.625, 0.2153], ["Si", 0.0, 0.25, 0.1722], ["Si", 0.25, 0.0, 0.1722], ["Si", 0.0, 0.75, 0.1722], ["Si", 0.25, 0.5, 0.1722], ["Si", 0.5, 0.25, 0.1722], ["Si", 0.75, 0.0, 0.1722], ["Si", 0.5, 0.75, 0.1722], ["Si", 0.75, 0.5, 0.1722], ["Si", 0.125, 0.125, 0.1292], ["Si", 0.375, 0.375, 0.1292], ["Si", 0.125, 0.625, 0.1292], ["Si", 0.375, 0.875, 0.1292], ["Si", 0.625, 0.125, 0.1292], ["Si", 0.875, 0.375, 0.1292], ["Si", 0.625, 0.625, 0.1292], ["Si", 0.875, 0.875, 0.1292], ["Si", 0.9981, 0.0021, 0.0859], ["Si", 0.2543, 0.248, 0.085], ["Si", 0.9999, 0.4989, 0.0856], ["Si", 0.2492, 0.7554, 0.0862], ["Si", 0.5006, 0.9962, 0.0829], ["Si", 0.7538, 0.2507, 0.0861], ["Si", 0.5022, 0.4966, 0.0866], ["Si", 0.7488, 0.7501, 0.0845], ["Si", 0.1298, 0.3759, 0.0425], ["Si", 0.3782, 0.1277, 0.0386], ["Si", 0.1211, 0.8794, 0.0424], ["Si", 0.3815, 0.63, 0.0462], ["Si", 0.6302, 0.3748, 0.0429], ["Si", 0.8794, 0.1305, 0.0413], ["Si", 0.6234, 0.8663, 0.0373], ["Si", 0.8777, 0.6257, 0.0422], ["Si", 0.0229, 0.2416, 0.997], ["Si", 0.2234, 0.0238, 0.9997], ["Si", 0.0253, 0.7272, 0.9999], ["Si", 0.2412, 0.5279, 0.0052], ["Si", 0.5397, 0.2272, 0.9986], ["Si", 0.7427, 0.0133, 0.0006], ["Si", 0.5133, 0.7123, 0.9941], ["Si", 0.7334, 0.5198, 0.0007], ["O", 0.7508, 0.7103, 0.6509], ["O", 0.3989, 0.0491, 0.6563], ["O", 0.738, 0.0924, 0.769], ["O", 0.5145, 0.676, 0.539], ["O", 0.1973, 0.0566, 0.5272], ["O", 0.8726, 0.9117, 0.622], ["Y", 0.6261, 0.8528, 0.625], ["O", 0.7219, 0.269, 0.576], ["O", 0.8639, 0.9416, 0.7056], ["O", 0.6276, 0.6173, 0.9868], ["Zr", 0.0244, 0.8726, 0.6692], ["O", 0.6436, 0.6543, 0.7429], ["O", 0.5245, 0.9289, 0.4782], ["O", 0.611, 0.6432, 0.4466], ["O", 0.3923, 0.089, 0.7398], ["O", 0.6538, 0.6568, 0.8354], ["O", 0.2532, 0.8136, 0.4773], ["O", 0.173, 0.5, 0.8876], ["O", 0.0198, 0.1886, 0.7516], ["Y", 0.8569, 0.1077, 0.6019], ["O", 0.7829, 0.2963, 0.4735], ["O", 0.6202, 0.8947, 0.696], ["O", 0.2875, 0.2519, 0.4728], ["O", 0.9502, 0.2181, 0.5472], ["Zr", 0.8235, 0.6813, 0.8304], ["O", 0.2292, 0.3562, 0.8107], ["O", 0.6674, 0.1072, 0.8716], ["Y", 0.2245, 0.3216, 0.9273], ["O", 0.1401, 0.1898, 0.882], ["Zr", 0.9015, 0.7837, 0.5756], ["O", 0.442, 0.7804, 0.6417], ["Y", 0.401, 0.8884, 0.7063], ["O", 0.2235, 0.5798, 0.6705], ["O", 0.1299, 0.1392, 0.9829], ["Zr", 0.0915, 0.5197, 0.8305], ["O", 0.3976, 0.3482, 0.8855], ["O", 0.4128, 0.1118, 0.5675], ["O", 0.2211, 0.0677, 0.8126], ["O", 0.8727, 0.1829, 0.6657], ["O", 0.3929, 0.5817, 0.8481], ["Zr", 0.7586, 0.7616, 0.7112], ["O", 0.957, 0.7011, 0.7024], ["O", 0.0576, 0.9578, 0.8914], ["O", 0.5898, 0.251, 0.7038], ["O", 0.9908, 0.9518, 0.5516], ["O", 0.9439, 0.9833, 0.4671], ["Zr", 0.6158, 0.7921, 0.5075], ["O", 0.4515, 0.8875, 0.7853], ["Y", 0.5012, 0.6902, 0.794], ["Zr", 0.2584, 0.074, 0.6161], ["Y", 0.7111, 0.0861, 0.6976], ["O", 0.2346, 0.4351, 0.5324], ["O", 0.9231, 0.5712, 0.7873], ["Y", 0.6302, 0.4446, 0.7278], ["O", 0.7795, 0.326, 0.8722], ["O", 0.7166, 0.8302, 0.5598], ["Zr", 0.0474, 0.2036, 0.688], ["O", 0.9313, 0.5731, 0.8753], ["Zr", 0.4021, 0.0508, 0.8028], ["O", 0.8054, 0.9856, 0.9557], ["Zr", 0.552, 0.2104, 0.5927], ["Zr", 0.7278, 0.2103, 0.82], ["Zr", 0.3994, 0.5289, 0.5404], ["Y", 0.8482, 0.0133, 0.8921], ["Zr", 0.0885, 0.5531, 0.5476], ["O", 0.8075, 0.4791, 0.7002], ["O", 0.1036, 0.4767, 0.6064], ["Y", 0.918, 0.9977, 0.7709], ["O", 0.5072, 0.2292, 0.8217], ["Zr", 0.0942, 0.2049, 0.8218], ["O", 0.4427, 0.7129, 0.9482], ["Zr", 0.1788, 0.853, 0.5341], ["Zr", 0.2974, 0.5471, 0.7281], ["Zr", 0.3106, 0.2473, 0.5347], ["Zr", 0.4123, 0.2132, 0.6928], ["Zr", 0.3996, 0.3986, 0.825], ["O", 0.8582, 0.7993, 0.7773], ["O", 0.4545, 0.4883, 0.7704], ["O", 0.4095, 0.028, 0.8685], ["O", 0.4651, 0.3469, 0.5487], ["O", 0.035, 0.7357, 0.6219], ["O", 0.1052, 0.128, 0.4432], ["O", 0.9941, 0.3657, 0.8237], ["O", 0.2161, 0.2453, 0.5905], ["O", 0.2283, 0.7653, 0.8957], ["O", 0.6275, 0.1071, 0.9931], ["O", 0.2139, 0.8385, 0.6726], ["Y", 0.9193, 0.4024, 0.7511], ["O", 0.9822, 0.7594, 0.9521], ["O", 0.7367, 0.355, 0.7778], ["O", 0.6272, 0.1254, 0.4455], ["O", 0.1301, 0.626, 0.448], ["O", 0.4415, 0.5015, 0.4776], ["O", 0.2529, 0.9485, 0.9566], ["O", 0.5377, 0.2741, 0.9499], ["O", 0.0006, 0.3103, 0.9497], ["O", 0.4413, 0.2926, 0.6322], ["O", 0.0341, 0.7329, 0.5316], ["O", 0.7895, 0.4687, 0.9561], ["Zr", 0.8858, 0.4154, 0.9083], ["O", 0.3358, 0.1566, 0.9294], ["Zr", 0.4966, 0.1878, 0.8954], ["O", 0.9128, 0.1208, 0.8304], ["Zr", 0.0255, 0.0895, 0.511], ["O", 0.3032, 0.4889, 0.9593], ["O", 0.2511, 0.8944, 0.5912], ["O", 0.358, 0.3953, 0.6984], ["O", 0.2457, 0.6733, 0.5574], ["O", 0.3764, 0.7038, 0.7344], ["Zr", 0.2797, 0.7184, 0.6255], ["Y", 0.8333, 0.3746, 0.5317], ["Y", 0.9457, 0.5503, 0.6501], ["O", 0.0785, 0.0476, 0.645], ["O", 0.1519, 0.5657, 0.767], ["O", 0.993, 0.4775, 0.4908], ["O", 0.8998, 0.5668, 0.5732], ["O", 0.0393, 0.3853, 0.6892], ["O", 0.0762, 0.8905, 0.7418], ["O", 0.2272, 0.218, 0.6691], ["Zr", 0.2401, 0.0214, 0.899], ["O", 0.7733, 0.7738, 0.4748], ["O", 0.368, 0.5307, 0.6071], ["Zr", 0.0355, 0.7242, 0.7619], ["O", 0.1359, 0.6268, 0.9905], ["Zr", 0.0403, 0.7767, 0.8926], ["Zr", 0.2622, 0.4056, 0.6354], ["Zr", 0.3284, 0.6213, 0.9078], ["O", 0.0684, 0.7169, 0.8279], ["O", 0.6567, 0.0673, 0.6229], ["O", 0.8629, 0.8275, 0.868]]}, "definitions": "The barrier for holes is the channel's valence edge less the insulator's, and that for electrons is the insulator's conduction edge less the channel's. By our own rule, the glass's valence edge passes over one filled level for every 20 anions, which in oxides usually puts it 0.2 to 0.7 eV under the highest, and with nitrogen can put it further. Its conduction edge passes over up to as many empty levels that are spread over fewer than ten atoms.", "run_times": ["r²SCAN and HSE06 on the channel's crystal in our DFT code (8 atoms): 26 s on 16 vCPUs (Intel Xeon).", "melt, quench and vibrations of the glass with PET-MAD, 6 runs (97 atoms): 1,928 to 1,986 s each on 4 vCPUs (AMD EPYC).", "r²SCAN relaxation of the glass in our DFT code, 6 runs (97 atoms): 87 to 364 s each on 16 vCPUs (AMD EPYC, Intel Xeon).", "levels of the glass in our DFT code, once with HSE06 and twice with dielectric-dependent PBE0, 6 runs (97 atoms): 186 to 723 s each on 16 vCPUs (AMD EPYC, Intel Xeon).", "melt and quench of the insulator on the channel with PET-MAD, 10 runs (218 atoms): 582 to 1,185 s each on 16 vCPUs (AMD EPYC, Intel Xeon).", "r²SCAN relaxation of the stack in our DFT code, 10 runs (218 atoms): 94 to 195 s each on 16 vCPUs (AMD EPYC, Intel Xeon)."]}